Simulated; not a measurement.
{"formula": "Tm2Si2O7", "space_group": "P-1", "property": "band gap under pressure", "method": {"name": "r²SCAN, from cells of slightly less and more volume with the shape and atoms relaxed, at 0 K", "program": "our DFT code", "known_error": "In our tests of r²SCAN on nine mostly stiff crystals without moments, the gap's dE/d ln V was on average 1.0 eV from the measured one and its dE/dP 7 meV per GPa, though a soft crystal's error per GPa can be many times that; none of those tests used our PAW files with 4f in the core."}, "notes": ["With 4f held in the core, the band edges are those of the other electrons, and the real crystal may have a 4f level between them.", "The remaining notes are on the crystal's structure and ground state.", "A real form can lie above another if it is made at high pressure or temperature. DFT can also misrank two forms, as r²SCAN puts rutile above anatase, and hcp Co above bcc.", "Tm is calculated as trivalent, with its 4f electrons held in the core, so their moment and levels are left out. Its PAW file is pslibrary's, regenerated with an added f projector that was set by agreement with VASP.", "Tm's empty 4f level may really lie below the conduction band, and narrow the gap.", "The gap in r²SCAN is usually too narrow, unless a real 4f level lies inside it."], "caution": "The crystal's structure or ground state is in some doubt; see the notes after the results.", "structure": {"cell": {"a": 6.525, "b": 6.55, "c": 11.901, "alpha": 94.32, "beta": 91.5, "gamma": 92.24}, "sites": [["Tm", "2i", 0.0481, 0.327, 0.114], ["Tm", "2i", 0.1168, 0.0901, 0.3558], ["Tm", "2i", 0.3225, 0.827, 0.1113], ["Tm", "2i", 0.3705, 0.2113, 0.6344], ["Si", "2i", 0.1417, 0.6247, 0.377], ["Si", "2i", 0.1576, 0.1484, 0.8856], ["Si", "2i", 0.3785, 0.7217, 0.5941], ["Si", "2i", 0.4878, 0.6637, 0.8255], ["O", "2i", -0.0015, 0.6651, 0.0818], ["O", "2i", 0.0017, 0.9839, 0.8145], ["O", "2i", 0.0408, 0.2272, 0.5812], ["O", "2i", 0.0722, 0.4123, 0.3075], ["O", "2i", 0.2259, 0.9012, 0.6239], ["O", "2i", 0.2297, 0.0827, 0.0074], ["O", "2i", 0.2834, 0.5715, 0.4873], ["O", "2i", 0.2882, 0.7837, 0.3105], ["O", "2i", 0.2984, 0.705, 0.9068], ["O", "2i", 0.3539, 0.2095, 0.8154], ["O", "2i", 0.3509, 0.4884, 0.1238], ["O", "2i", 0.3848, 0.1362, 0.2139], ["O", "2i", 0.402, 0.5604, 0.6938], ["O", "2i", 0.4116, 0.1725, 0.4485]], "relaxed_in": "r²SCAN", "starting_structure": "a measured one from the Crystallography Open Database"}, "values": {"gap_slope_with_pressure_meV_per_GPa": 32.1, "gap_slope_with_log_volume_eV": -4.3, "least_direct_gap_slope_with_log_volume_eV": -4.76, "hydrostatic_bulk_modulus_GPa": 134}, "ground_state": {"method": "r²SCAN", "program": "our DFT code", "energy_above_hull_meV_per_atom": 22, "band_gap_eV": 5.43, "magnetic_order_without_4f_moments": "none"}, "notes_on_the_results": {"notes": ["With 2% less and more volume (steps of 0.02 in ln V), and the shape and atoms relaxed, the pressure changes by +2.85 and −2.49 GPa, which is a bulk modulus of 134 GPa. Each 1% of volume changes a by 0.25%, b by 0.32% and c by 0.42%, and the angles too.", "The r²SCAN gap changes by +85 meV when squeezed and by −87 meV when stretched, so dE/d ln V is −4.30 eV and dE/dP is 32.1 meV per GPa.", "The least direct gap changes by +93 meV when squeezed and by −98 meV when stretched, so its dE/d ln V is −4.76 eV and its dE/dP is 35.6 meV per GPa.", "The remaining notes are on the crystal's structure and ground state.", "The crystal lies 22 meV per atom above another structure of this formula, a measured one (COD 2239660) in space group C2/m."]}, "run_times": {"this_property": ["Our DFT code, r²SCAN relaxation in a fixed cell, 11 runs (44 atoms, 90 k-points): from 2.2 min (4 steps) to 5.2 min (7 steps) on 16 vCPUs (Intel Xeon), summing to 40 min.", "Our DFT code, r²SCAN single point with band energies, 3 runs (44 atoms): from 31 s (24 k-points, bands at 57 k-points) to 53 s (18 k-points, bands at 61 k-points) on 16 vCPUs (Intel Xeon), summing to 2.1 min.", "Together these used 11 vCPU-hours."]}}